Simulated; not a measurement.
{"formula": "CsHgScCl6", "space_group": "P312", "property": "orbital make-up of the electronic states", "method": {"name": "r²SCAN+rVV10, with Löwdin's projections of the states", "program": "our DFT code", "known_error": "In our tests on 61 crystals, our DFT code and VASP agreed within 0.05 eV on a centre and 1 point on a share nine times in ten, but another choice of orbitals often changes a share by 10 to 60% of itself, and typically moves a centre by 0.1 eV, or by 0.3 for an early metal's d and 0.7 for a metal's p."}, "notes": ["Our DFT code projects the states on free atoms' orbitals, made orthogonal by Löwdin's method, and our own script averages over energy, so counts and shares are approximate.", "A shell's centre is the mean energy of the middle 80% of its filled states, over all its element's atoms, and its marks are the means around their 10% and 90% points. Its count includes its share of the bonds, so a formally empty shell has one too.", "Energies are from the valence-band top, and states are counted down to −17 eV. A shell may have gaps between its marks, so its centre is a mean and needn't be a level. Weight in a distant band can pull a mark far out, and the centre too.", "The shares of the highest filled and the lowest empty state are means over any states that are degenerate with them. Those within 0.3 eV can differ, since a flatter band nearby can outweigh that state.", "The empty d shell of Cs isn't projected on, so the other atoms' shares take in part of that weight.", "The d shell of Sc is wide enough to take in part of the neighbours' states, so its weight in the filled states can be too high.", "These states are calculated without spin–orbit coupling, which would split Cs 5p and Hg 5d.", "The remaining notes are on the crystal's structure and ground state.", "The gap of a halide in r²SCAN+rVV10 is typically 25 to 35% too narrow, by our tests."], "caution": "Some of these results are doubtful; see the notes after them.", "values": {"filled_shells": {"Cs 5p": {"electrons_per_atom": 6.0, "centre_eV": -6.1, "lower_mark_eV": -6.1, "upper_mark_eV": -5.7}, "Hg 5d": {"electrons_per_atom": 10.0, "centre_eV": -4.95, "lower_mark_eV": -5.2, "upper_mark_eV": -3.0}, "Sc 3d": {"electrons_per_atom": 1.5, "centre_eV": null, "lower_mark_eV": null, "upper_mark_eV": -1.3}, "Cl 3p": {"electrons_per_atom": 5.6, "centre_eV": -1.51, "lower_mark_eV": -3.1, "upper_mark_eV": -0.4}}, "shares_within_0.3_eV_of_the_valence_band_top_percent": {"Cl 3p": 87, "Hg 5d": 11, "the rest": 1}, "shares_within_0.3_eV_of_the_conduction_band_bottom_percent": {"Sc 3d": 32, "Cl 3p": 19, "the rest": 48}, "shares_of_the_highest_filled_state_percent": {"Cl 3p": 87, "Hg 5d": 12, "the rest": 1}, "shares_of_the_lowest_empty_state_percent": {"Sc 3d": 28, "Cl 3p": 17, "the rest": 55}}, "structure": {"cell": {"a": 6.722, "c": 7.629}, "sites": [["Cs", "1a", 0, 0, 0], ["Hg", "1d", "1/3", "2/3", 0.5], ["Sc", "1f", "2/3", "1/3", 0.5], ["Cl", "6l", 0.382, 0.0199, 0.3068]], "relaxed_in": "r²SCAN+rVV10", "starting_structure": "a calculated one from the Alexandria database"}, "ground_state": {"method": "r²SCAN+rVV10", "program": "our DFT code", "energy_above_hull_meV_per_atom": 59, "magnetic_order": "none"}, "notes_on_the_results": {"notes": ["Part of Sc 3d lies far down, among the s bands, which pull its lower mark down to −11.3 eV, and can pull its centre too, which comes out at −2.70 eV, so neither is given as a value.", "The highest energy at which Cs 5p holds most of the states is −6.05 eV, and the next band begins 0.80 eV above that.", "The rest of the states lies in shells that aren't named, such as most elements' outer s, or in no orbital, as between the atoms. At the conduction-band bottom it is so large that the named shells are a poor description. Most metals' empty p shells aren't projected on, so their neighbours' counts and shares take in part of that weight."]}, "run_times": {"this_property": ["Our DFT code, r²SCAN+rVV10 single point with density of states (9 atoms, 100 k-points, 800-point k-mesh for the density of states): 18 s on 16 vCPUs (AMD EPYC)."]}}